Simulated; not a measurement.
{"formula": "Cu2ZnGeTe4", "space_group": "I-4", "property": "Raman spectrum", "method": {"name": "harmonic modes at Γ, from force constants by displacements in r²SCAN+rVV10", "program": "The DFT code, with our own scripts for the modes and their symmetries", "known_error": "In our tests on 8 metals, half of 23 measured Raman lines were met within 2.1%, but three were 13 to 15% off."}, "notes": ["Only a few kinds of bond are examined in naming a mode's motion, so it may also stretch others.", "The lines' areas aren't calculated.", "The k-points can move a metal's low modes far: in our tests a denser mesh raised one by half in one metal, and made a large imaginary one real in another.", "The values leave out spin–orbit coupling.", "The remaining notes are on the crystal's structure and ground state.", "r²SCAN+rVV10 puts Cu's and Ag's filled d levels too high, so such a compound's gap is typically 0.6 to 1.1 eV too narrow, and can close."], "caution": "Some of these results are doubtful; see the notes after them.", "structure": {"cell": {"a": 5.991, "c": 11.923}, "sites": [["Cu", "2a", 0, 0, 0], ["Cu", "2c", 0, 0.5, 0.25], ["Zn", "2b", 0, 0, 0.5], ["Ge", "2d", 0, 0.5, 0.75], ["Te", "8g", 0.239, 0.2491, 0.1236]], "relaxed_in": "r²SCAN+rVV10", "starting_structure": "a calculated one from the Materials Project"}, "values": {"lines_allowed_by_symmetry": 15, "strongest_line_cm-1": null, "strongest_line_percent_of_area": null, "strongest_line_efficiency_1e-9_per_cm_per_sr": null, "total_efficiency_1e-9_per_cm_per_sr": null, "lines": [{"frequency_cm-1": 55, "symmetry": "E", "kinetic_energy_and_motion": "Te 57%, Cu 27%"}, {"frequency_cm-1": 72, "symmetry": "B", "kinetic_energy_and_motion": "Te 46%, Zn 28%, Cu 26%"}, {"frequency_cm-1": 76, "symmetry": "E", "kinetic_energy_and_motion": "Te 60%, Cu 17%"}, {"frequency_cm-1": 83, "symmetry": "B", "kinetic_energy_and_motion": "Te 55%, Cu 28%, Ge 17%"}, {"frequency_cm-1": 131, "symmetry": "A", "kinetic_energy_and_motion": "Te 100%"}, {"frequency_cm-1": 138, "symmetry": "A", "kinetic_energy_and_motion": "Te 100%"}, {"frequency_cm-1": 150, "symmetry": "E", "kinetic_energy_and_motion": "Cu 77%; stretches Cu–Te"}, {"frequency_cm-1": 150, "symmetry": "A", "kinetic_energy_and_motion": "Te 100%"}, {"frequency_cm-1": 160, "symmetry": "B", "kinetic_energy_and_motion": "Cu 65%, Te 18%, Zn 16%; stretches Cu–Te"}, {"frequency_cm-1": 175, "symmetry": "B", "kinetic_energy_and_motion": "Cu 44%, Te 35%, Zn 20%; stretches Cu–Te"}, {"frequency_cm-1": 177, "symmetry": "E", "kinetic_energy_and_motion": "Cu 55%, Te 42%; stretches Cu–Te"}, {"frequency_cm-1": 187, "symmetry": "E", "kinetic_energy_and_motion": "Zn 53%, Te 39%; stretches Zn–Te"}, {"frequency_cm-1": 191, "symmetry": "B", "kinetic_energy_and_motion": "Te 54%, Zn 25%, Cu 19%; stretches Zn–Te and Cu–Te"}, {"frequency_cm-1": 212, "symmetry": "E", "kinetic_energy_and_motion": "Ge 71%, Te 27%"}, {"frequency_cm-1": 218, "symmetry": "B", "kinetic_energy_and_motion": "Ge 71%, Te 26%"}], "optical_modes_by_where_symmetry_allows_them": {"Raman": "3A", "Raman and infrared": "6B + 6E"}}, "ground_state": {"method": "r²SCAN+rVV10", "program": "dft", "energy_above_hull_meV_per_atom": 11, "magnetic_order": "none"}, "notes_on_the_results": {"notes": ["In r²SCAN+rVV10 the crystal has no gap, so any laser would be in resonance.", "A separate calculation of its harmonic spectrum, by frozen waves, found no imaginary mode at its own wavevectors."]}, "run_times": {"this_property": ["r²SCAN+rVV10 finite-difference Γ-point phonons with their ground state (8 atoms, 432 k-points): 10 min on 16 vCPUs (AMD EPYC)."]}}